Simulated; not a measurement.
{"material": "amorphous AlYO₃ on Si", "family": "amorphous insulators on silicon, germanium and other cubic channels", "design": {"channel": "Si", "host": "Y", "guest": "Al", "share": 0.5, "nitrogen": 0}, "what": "one periodic stack of amorphous AlYO₃ and Si(001), with two interfaces", "formula": "Al24Y24O88Si88", "method": "A stack is periodic, with two abrupt interfaces on Si(001), and has no native oxide, interlayer, hydrogen or fixed charge. The insulator has just enough extra anions to take the electrons of the faces' cut bonds. The insulator was melted and quenched between the faces by the learned potential PET-MAD, with every mass set to 25 u, under restraints that keep the channel whole, its back bonds free of anions, the anions apart and the film unpolarised. Then r²SCAN relaxed it for up to about eight steps at one k-point, with the channel's inner planes held, and lined up the two sides by the potentials at their atoms. The insulator's edges are medians over 6 cells of the glass alone, which PET-MAD quenched and r²SCAN relaxed. They are from PBE0 with 1/ε∞ of exact exchange, in one snapshot of PET-MAD's zero-point and 300 K vibrations. The channel's edges are HSE06's at r²SCAN's lattice, with the valence edge raised as spin–orbit coupling raises r²SCAN's. The code is our DFT code, but for the channel's lattice and spin–orbit shift and the glass's ε∞, which are VASP's.", "check_against_measurements": {"summary": "This method failed its check, against internal photoemission from one group on 12 channels and photoemission from seven groups on silicon. Between channels, a change in the insulator's conduction edge over the channel's valence edge was 0.68 eV off (root mean square), where 0.5 was allowed and predicting no change gives 0.70. A change of insulator was 0.69 eV off for electrons, against 0.64, and 0.87 for holes, against 0.92. Without silica, both were about twice as far off as predicting no change. Against internal photoemission, the conduction edges of insulators other than silica lay 0.5 eV too low on silicon, on average, and 0.5 eV too high on germanium. Barriers for holes were 0.7 eV too high on average, and Al₂O₃'s and HfO₂'s on silicon 0.9 to 2.3 eV too high. Nine of the alloy channels weren't compared, SiGe among them. The channel's gap, which the barrier for electrons subtracts, is unchecked, as are the density, the permittivity and the bonds.", "properties": {}}, "caveats": ["The potential feels no long-range field, and it sets where the ions near the interface end up, and so the interface's dipole. Melting eight pairs again in r²SCAN moved their mean barriers by up to 0.7 eV, and the standard errors leave that out.", "A stack has a gap if r²SCAN gives it over 0.3 eV at its one k-point. The others are averaged in, and the mean is unsound if they are the majority.", "By our own rule, a cell is partly crystallised if its cations' strongest Bragg peak is over half a perfect crystal's. Glassy ones have 0.15 to 0.4 of it, and some lie between.", "The hybrid's gaps of these glasses can miss those of real films by about 2 eV either way. Silica's is 9.9 eV against a measured 8.9 (Afanas'ev and Stesmans, 2000)."], "against_photoemission": "This very pair wasn't compared. In the check's Al₂O₃ on Si, the insulator's conduction edge over the channel's valence edge is 1.37 eV below the median of 4 series of measurements (whose values span 0.6 eV), and the barrier for holes is 1.87 eV above the median of 6 series of measurements (whose values span 1.0 eV). In the check's Al₂Hf₂O₇ on Si, the insulator's conduction edge over the channel's valence edge is 0.76 eV below one group's measured value, and the barrier for holes is 1.77 eV above one group's measured value. In the check's AlLaO₃ on Si, the insulator's conduction edge over the channel's valence edge is within 0.1 eV of one group's measured value, and the barrier for holes is 0.36 eV above what follows from that group's gap of the insulator. In the check's Y₂O₃ on Si, the insulator's conduction edge over the channel's valence edge is 0.13 eV below the median of 2 series of measurements (whose values span 0.4 eV), and the barrier for holes is 0.14 eV below the median of 2 series of measurements (whose values span 0.8 eV). This design may miss by another amount.", "this_stack": {"electron_barrier_ev": 1.912, "hole_barrier_ev": 3.388, "r2scan_gap_at_one_k_point_ev": 1.261}, "mean_of_all_stacks": {"electron_barrier_ev": 1.687, "hole_barrier_ev": 3.614, "percent_with_a_gap": 100.0}, "partly_crystallised": false, "strongest_bragg_peak_of_the_cations": 0.217, "mean_atom_of_the_channel_faces": {"bonds_to_insulator_anions": 2.0, "bonds_to_insulator_cations": 0.062, "bonds_along_the_face": 0.0, "share_with_under_four_bonds": 0.0}, "largest_force_left_ev_angstrom": 0.089, "quench_ps": 13.8, "structure_from_learned_potential": {"lattice_angstrom": [[10.88, 0.0, 0.0], [0.0, 10.88, 0.0], [0.0, 0.0, 31.441]], "sites_fractional": [["Si", 0.0124, 0.0197, 0.4338], ["Si", 0.2285, 0.23, 0.4325], ["Si", 0.0281, 0.5379, 0.4328], ["Si", 0.2418, 0.7359, 0.434], ["Si", 0.5416, 0.0323, 0.4344], ["Si", 0.7425, 0.2497, 0.4334], ["Si", 0.5167, 0.5277, 0.4292], ["Si", 0.7289, 0.7318, 0.4305], ["Si", 0.1272, 0.3819, 0.3915], ["Si", 0.3815, 0.1261, 0.3927], ["Si", 0.1254, 0.8755, 0.392], ["Si", 0.3745, 0.6313, 0.3872], ["Si", 0.6296, 0.3836, 0.3893], ["Si", 0.8765, 0.1316, 0.3902], ["Si", 0.6307, 0.8829, 0.3896], ["Si", 0.8787, 0.6306, 0.3889], ["Si", 0.0022, 0.2557, 0.347], ["Si", 0.2532, 0.0005, 0.3482], ["Si", 0.0023, 0.7557, 0.3462], ["Si", 0.2524, 0.5006, 0.3459], ["Si", 0.502, 0.2535, 0.3474], ["Si", 0.7554, 0.0041, 0.346], ["Si", 0.5019, 0.7572, 0.3461], ["Si", 0.7558, 0.5025, 0.3457], ["Si", 0.125, 0.125, 0.3028], ["Si", 0.375, 0.375, 0.3028], ["Si", 0.125, 0.625, 0.3028], ["Si", 0.375, 0.875, 0.3028], ["Si", 0.625, 0.125, 0.3028], ["Si", 0.875, 0.375, 0.3028], ["Si", 0.625, 0.625, 0.3028], ["Si", 0.875, 0.875, 0.3028], ["Si", 0.0, 0.0, 0.2595], ["Si", 0.25, 0.25, 0.2595], ["Si", 0.0, 0.5, 0.2595], ["Si", 0.25, 0.75, 0.2595], ["Si", 0.5, 0.0, 0.2595], ["Si", 0.75, 0.25, 0.2595], ["Si", 0.5, 0.5, 0.2595], ["Si", 0.75, 0.75, 0.2595], ["Si", 0.125, 0.375, 0.2163], ["Si", 0.375, 0.125, 0.2163], ["Si", 0.125, 0.875, 0.2163], ["Si", 0.375, 0.625, 0.2163], ["Si", 0.625, 0.375, 0.2163], ["Si", 0.875, 0.125, 0.2163], ["Si", 0.625, 0.875, 0.2163], ["Si", 0.875, 0.625, 0.2163], ["Si", 0.0, 0.25, 0.173], ["Si", 0.25, 0.0, 0.173], ["Si", 0.0, 0.75, 0.173], ["Si", 0.25, 0.5, 0.173], ["Si", 0.5, 0.25, 0.173], ["Si", 0.75, 0.0, 0.173], ["Si", 0.5, 0.75, 0.173], ["Si", 0.75, 0.5, 0.173], ["Si", 0.125, 0.125, 0.1298], ["Si", 0.375, 0.375, 0.1298], ["Si", 0.125, 0.625, 0.1298], ["Si", 0.375, 0.875, 0.1298], ["Si", 0.625, 0.125, 0.1298], ["Si", 0.875, 0.375, 0.1298], ["Si", 0.625, 0.625, 0.1298], ["Si", 0.875, 0.875, 0.1298], ["Si", 0.0051, 0.9963, 0.0856], ["Si", 0.2506, 0.2498, 0.0846], ["Si", 0.0032, 0.4992, 0.0867], ["Si", 0.2498, 0.7481, 0.084], ["Si", 0.4955, 0.007, 0.0867], ["Si", 0.7527, 0.2459, 0.0871], ["Si", 0.5033, 0.5011, 0.0858], ["Si", 0.7462, 0.7518, 0.0876], ["Si", 0.132, 0.3827, 0.041], ["Si", 0.3764, 0.1268, 0.039], ["Si", 0.1183, 0.8667, 0.0385], ["Si", 0.386, 0.6304, 0.0404], ["Si", 0.6284, 0.3684, 0.0443], ["Si", 0.8823, 0.1252, 0.0436], ["Si", 0.6278, 0.8882, 0.0461], ["Si", 0.8739, 0.6255, 0.0466], ["Si", 0.991, 0.2653, 0.0014], ["Si", 0.2646, 0.978, 0.999], ["Si", 0.959, 0.7621, 0.9969], ["Si", 0.2793, 0.4892, 0.9971], ["Si", 0.4879, 0.276, 0.9963], ["Si", 0.7677, 0.9919, 0.0012], ["Si", 0.4973, 0.7834, 0.0004], ["Si", 0.7743, 0.4779, 0.0051], ["Y", 0.0658, 0.4656, 0.7669], ["Y", 0.8972, 0.2035, 0.712], ["Al", 0.4881, 0.6265, 0.8607], ["O", 0.8886, 0.4973, 0.7383], ["Y", 0.1231, 0.1285, 0.5218], ["O", 0.5652, 0.1932, 0.6334], ["O", 0.1396, 0.8254, 0.6801], ["O", 0.5507, 0.9929, 0.8912], ["O", 0.6627, 0.7784, 0.5507], ["O", 0.6495, 0.4065, 0.8184], ["O", 0.2908, 0.0061, 0.8635], ["O", 0.982, 0.2924, 0.6269], ["O", 0.1414, 0.5857, 0.8416], ["Al", 0.5912, 0.1154, 0.6824], ["Al", 0.1412, 0.3419, 0.6171], ["Al", 0.5664, 0.0747, 0.842], ["Y", 0.8177, 0.2881, 0.8313], ["O", 0.1345, 0.6349, 0.4506], ["O", 0.7642, 0.3375, 0.6798], ["O", 0.4697, 0.2082, 0.8354], ["Y", 0.2126, 0.7922, 0.8308], ["O", 0.0677, 0.884, 0.8682], ["Y", 0.2587, 0.7155, 0.722], ["O", 0.712, 0.1243, 0.8588], ["Y", 0.62, 0.4152, 0.9093], ["O", 0.801, 0.8954, 0.8931], ["O", 0.5402, 0.9717, 0.8007], ["O", 0.5324, 0.3296, 0.5446], ["Al", 0.9839, 0.8525, 0.7565], ["O", 0.5257, 0.4388, 0.66], ["O", 0.5603, 0.7774, 0.9537], ["O", 0.9042, 0.7063, 0.5459], ["O", 0.8872, 0.3798, 0.9855], ["O", 0.6364, 0.1488, 0.4491], ["Al", 0.5508, 0.5965, 0.6725], ["Y", 0.7106, 0.8596, 0.6894], ["Y", 0.358, 0.1536, 0.6124], ["O", 0.1219, 0.1238, 0.4449], ["O", 0.9675, 0.9969, 0.4825], ["O", 0.8512, 0.8738, 0.6275], ["O", 0.8992, 0.7982, 0.7132], ["O", 0.7948, 0.2968, 0.4798], ["Al", 0.931, 0.3587, 0.9288], ["O", 0.2482, 0.5306, 0.9497], ["O", 0.9715, 0.1325, 0.8464], ["O", 0.7644, 0.0696, 0.5589], ["O", 0.1066, 0.7584, 0.7721], ["O", 0.2634, 0.3034, 0.6519], ["Y", 0.7549, 0.7132, 0.9268], ["O", 0.6205, 0.6088, 0.8906], ["O", 0.0259, 0.4584, 0.9023], ["O", 0.4511, 0.4657, 0.4689], ["O", 0.7236, 0.0559, 0.9578], ["Al", 0.6366, 0.3348, 0.644], ["Y", 0.6043, 0.1429, 0.5289], ["O", 0.9669, 0.4987, 0.4785], ["O", 0.316, 0.7949, 0.4722], ["O", 0.5439, 0.2699, 0.9493], ["O", 0.8775, 0.5454, 0.6452], ["O", 0.723, 0.5193, 0.5217], ["O", 0.2226, 0.2495, 0.8737], ["O", 0.3771, 0.8756, 0.9878], ["O", 0.7999, 0.3396, 0.8997], ["O", 0.7837, 0.7714, 0.4768], ["Y", 0.3061, 0.6309, 0.6056], ["O", 0.7164, 0.5284, 0.9611], ["O", 0.5265, 0.9851, 0.4827], ["O", 0.21, 0.26, 0.5705], ["O", 0.3705, 0.8218, 0.7692], ["Y", 0.3524, 0.3964, 0.5214], ["Y", 0.4023, 0.8896, 0.5258], ["Y", 0.0685, 0.5875, 0.5456], ["Y", 0.1091, 0.0794, 0.8949], ["O", 0.7228, 0.3879, 0.5989], ["O", 0.266, 0.5592, 0.5417], ["Al", 0.151, 0.918, 0.5824], ["O", 0.8521, 0.8705, 0.9886], ["Y", 0.4153, 0.0414, 0.7464], ["O", 0.9228, 0.461, 0.8203], ["O", 0.7512, 0.0778, 0.6806], ["O", 0.0096, 0.0699, 0.6737], ["O", 0.3753, 0.3746, 0.9931], ["Al", 0.5304, 0.8126, 0.7842], ["O", 0.2241, 0.0024, 0.6235], ["O", 0.392, 0.6301, 0.6755], ["O", 0.8884, 0.8905, 0.8044], ["O", 0.2077, 0.5256, 0.7256], ["O", 0.6555, 0.7806, 0.7513], ["O", 0.9347, 0.4248, 0.5549], ["O", 0.5245, 0.5695, 0.5811], ["Al", 0.3127, 0.1563, 0.8408], ["O", 0.1323, 0.7586, 0.5908], ["O", 0.2227, 0.969, 0.5354], ["Al", 0.1493, 0.1297, 0.7519], ["Y", 0.3674, 0.3901, 0.7065], ["O", 0.3705, 0.734, 0.8736], ["Al", 0.9197, 0.0534, 0.8016], ["O", 0.6212, 0.6314, 0.443], ["Al", 0.5672, 0.7259, 0.5914], ["O", 0.8844, 0.681, 0.8638], ["Al", 0.7591, 0.678, 0.523], ["O", 0.4354, 0.4653, 0.8627], ["Al", 0.9862, 0.5568, 0.8594], ["Al", 0.1478, 0.9878, 0.6729], ["O", 0.0137, 0.0044, 0.5712], ["Al", 0.6194, 0.4553, 0.5612], ["O", 0.0329, 0.0162, 0.7614], ["Al", 0.9147, 0.8393, 0.8581], ["O", 0.4188, 0.7882, 0.5854], ["O", 0.0173, 0.2293, 0.9502], ["O", 0.2553, 0.263, 0.4822], ["O", 0.4949, 0.2043, 0.7159], ["O", 0.2386, 0.0573, 0.7117], ["Y", 0.8763, 0.0711, 0.6209], ["O", 0.2286, 0.0096, 0.9501], ["O", 0.2683, 0.1363, 0.7884], ["Y", 0.3956, 0.8974, 0.9143], ["O", 0.533, 0.9687, 0.6937], ["Y", 0.8605, 0.9092, 0.5355], ["Y", 0.9759, 0.7365, 0.648], ["Y", 0.2315, 0.4519, 0.8879], ["Al", 0.8037, 0.4928, 0.6923], ["Al", 0.8512, 0.4236, 0.5073], ["O", 0.1265, 0.5048, 0.6096], ["O", 0.6207, 0.7195, 0.6444], ["O", 0.9531, 0.6926, 0.9525], ["Al", 0.8877, 0.4158, 0.6093], ["O", 0.4493, 0.0697, 0.5592], ["O", 0.4067, 0.4042, 0.7725], ["O", 0.6685, 0.5656, 0.7111], ["O", 0.0721, 0.2701, 0.7452], ["Y", 0.717, 0.5913, 0.7794], ["Al", 0.4901, 0.3717, 0.8165], ["O", 0.8279, 0.1617, 0.7749], ["O", 0.5473, 0.6718, 0.8117], ["Al", 0.709, 0.0239, 0.904]]}, "structure_after_r2scan": {"lattice_angstrom": [[10.88, 0.0, 0.0], [0.0, 10.88, 0.0], [0.0, 0.0, 31.441]], "sites_fractional": [["Si", 0.0071, 0.0173, 0.4322], ["Si", 0.2223, 0.2274, 0.4324], ["Si", 0.019, 0.5338, 0.4322], ["Si", 0.2333, 0.7306, 0.4328], ["Si", 0.5327, 0.0297, 0.4333], ["Si", 0.7359, 0.2434, 0.4325], ["Si", 0.5109, 0.5233, 0.4303], ["Si", 0.7221, 0.7283, 0.4297], ["Si", 0.1224, 0.3796, 0.3916], ["Si", 0.3759, 0.126, 0.3922], ["Si", 0.1209, 0.8734, 0.3917], ["Si", 0.3705, 0.6275, 0.3876], ["Si", 0.6247, 0.3811, 0.3899], ["Si", 0.8716, 0.129, 0.3894], ["Si", 0.6249, 0.8807, 0.3894], ["Si", 0.8728, 0.629, 0.3883], ["Si", 0.9997, 0.2531, 0.3466], ["Si", 0.2501, 0.9984, 0.3478], ["Si", 0.9996, 0.7529, 0.3458], ["Si", 0.2497, 0.4981, 0.3457], ["Si", 0.4998, 0.2515, 0.347], ["Si", 0.7516, 0.0007, 0.3456], ["Si", 0.4983, 0.7533, 0.3459], ["Si", 0.7516, 0.4991, 0.3456], ["Si", 0.125, 0.125, 0.3028], ["Si", 0.375, 0.375, 0.3028], ["Si", 0.125, 0.625, 0.3028], ["Si", 0.375, 0.875, 0.3028], ["Si", 0.625, 0.125, 0.3028], ["Si", 0.875, 0.375, 0.3028], ["Si", 0.625, 0.625, 0.3028], ["Si", 0.875, 0.875, 0.3028], ["Si", 0.0, 0.0, 0.2595], ["Si", 0.25, 0.25, 0.2595], ["Si", 0.0, 0.5, 0.2595], ["Si", 0.25, 0.75, 0.2595], ["Si", 0.5, 0.0, 0.2595], ["Si", 0.75, 0.25, 0.2595], ["Si", 0.5, 0.5, 0.2595], ["Si", 0.75, 0.75, 0.2595], ["Si", 0.125, 0.375, 0.2163], ["Si", 0.375, 0.125, 0.2163], ["Si", 0.125, 0.875, 0.2163], ["Si", 0.375, 0.625, 0.2163], ["Si", 0.625, 0.375, 0.2163], ["Si", 0.875, 0.125, 0.2163], ["Si", 0.625, 0.875, 0.2163], ["Si", 0.875, 0.625, 0.2163], ["Si", 0.0, 0.25, 0.173], ["Si", 0.25, 0.0, 0.173], ["Si", 0.0, 0.75, 0.173], ["Si", 0.25, 0.5, 0.173], ["Si", 0.5, 0.25, 0.173], ["Si", 0.75, 0.0, 0.173], ["Si", 0.5, 0.75, 0.173], ["Si", 0.75, 0.5, 0.173], ["Si", 0.125, 0.125, 0.1298], ["Si", 0.375, 0.375, 0.1298], ["Si", 0.125, 0.625, 0.1298], ["Si", 0.375, 0.875, 0.1298], ["Si", 0.625, 0.125, 0.1298], ["Si", 0.875, 0.375, 0.1298], ["Si", 0.625, 0.625, 0.1298], ["Si", 0.875, 0.875, 0.1298], ["Si", 0.0051, 0.9937, 0.0857], ["Si", 0.2522, 0.2478, 0.0851], ["Si", 0.003, 0.4982, 0.0867], ["Si", 0.2506, 0.747, 0.0844], ["Si", 0.4964, 0.0048, 0.0867], ["Si", 0.7527, 0.2454, 0.0877], ["Si", 0.5037, 0.4993, 0.0859], ["Si", 0.7472, 0.7501, 0.0877], ["Si", 0.1327, 0.3796, 0.042], ["Si", 0.3747, 0.1225, 0.0391], ["Si", 0.1166, 0.8613, 0.0387], ["Si", 0.3846, 0.6271, 0.0408], ["Si", 0.6264, 0.3642, 0.0445], ["Si", 0.8781, 0.1206, 0.0446], ["Si", 0.6276, 0.8848, 0.0461], ["Si", 0.8712, 0.6213, 0.0462], ["Si", 0.9922, 0.2581, 0.0042], ["Si", 0.2629, 0.9719, 0.9996], ["Si", 0.9557, 0.7574, 0.997], ["Si", 0.2791, 0.484, 0.9981], ["Si", 0.4863, 0.2697, 0.9969], ["Si", 0.7658, 0.9882, 0.0008], ["Si", 0.496, 0.7791, 0.0014], ["Si", 0.7738, 0.4697, 0.0053], ["Y", 0.0398, 0.4416, 0.763], ["Y", 0.8766, 0.1736, 0.7124], ["Al", 0.4716, 0.6103, 0.8627], ["O", 0.8535, 0.4708, 0.7399], ["Y", 0.1119, 0.1218, 0.5214], ["O", 0.5566, 0.1657, 0.6322], ["O", 0.1316, 0.7967, 0.6774], ["O", 0.5391, 0.9795, 0.8901], ["O", 0.6356, 0.7674, 0.5461], ["O", 0.6463, 0.3789, 0.831], ["O", 0.2793, 0.9926, 0.8621], ["O", 0.9732, 0.2753, 0.6254], ["O", 0.1376, 0.5779, 0.8462], ["Al", 0.5729, 0.0932, 0.6824], ["Al", 0.1301, 0.3291, 0.6171], ["Al", 0.5555, 0.0595, 0.8406], ["Y", 0.8189, 0.2663, 0.8337], ["O", 0.1253, 0.6307, 0.4498], ["O", 0.7504, 0.3122, 0.6787], ["O", 0.4559, 0.1928, 0.8313], ["Y", 0.1989, 0.7706, 0.8317], ["O", 0.0557, 0.8653, 0.8684], ["Y", 0.248, 0.6909, 0.7232], ["O", 0.7015, 0.1057, 0.8578], ["Y", 0.622, 0.3947, 0.9076], ["O", 0.7874, 0.8748, 0.8921], ["O", 0.5265, 0.9554, 0.7996], ["O", 0.5206, 0.3212, 0.5457], ["Al", 0.9676, 0.8285, 0.7568], ["O", 0.51, 0.4069, 0.6551], ["O", 0.5586, 0.7683, 0.9547], ["O", 0.8844, 0.6956, 0.5459], ["O", 0.8884, 0.3711, 0.9881], ["O", 0.6294, 0.1435, 0.4485], ["Al", 0.5336, 0.5714, 0.6579], ["Y", 0.6876, 0.8355, 0.6894], ["Y", 0.3434, 0.1394, 0.6132], ["O", 0.1161, 0.1208, 0.4444], ["O", 0.9607, 0.9927, 0.4809], ["O", 0.8306, 0.8557, 0.6261], ["O", 0.8835, 0.7806, 0.7122], ["O", 0.7894, 0.2897, 0.4788], ["Al", 0.9288, 0.3444, 0.9315], ["O", 0.2474, 0.5228, 0.9504], ["O", 0.9622, 0.1082, 0.8469], ["O", 0.749, 0.0517, 0.5569], ["O", 0.0924, 0.7346, 0.7706], ["O", 0.252, 0.2923, 0.6525], ["Y", 0.7441, 0.6941, 0.9263], ["O", 0.6, 0.5892, 0.8939], ["O", 0.0213, 0.4465, 0.9056], ["O", 0.4452, 0.4651, 0.4709], ["O", 0.7203, 0.0446, 0.9562], ["Al", 0.6271, 0.3078, 0.6416], ["Y", 0.5895, 0.1327, 0.5293], ["O", 0.9569, 0.4943, 0.478], ["O", 0.3066, 0.7852, 0.472], ["O", 0.5382, 0.2585, 0.9494], ["O", 0.8679, 0.5245, 0.6449], ["O", 0.7107, 0.5092, 0.5221], ["O", 0.2113, 0.2336, 0.8737], ["O", 0.3766, 0.871, 0.9884], ["O", 0.8023, 0.3139, 0.9017], ["O", 0.7768, 0.7666, 0.4763], ["Y", 0.2747, 0.6281, 0.6076], ["O", 0.7208, 0.5103, 0.9594], ["O", 0.5108, 0.9838, 0.4816], ["O", 0.2, 0.2485, 0.5711], ["O", 0.3514, 0.8055, 0.77], ["Y", 0.3429, 0.3911, 0.5221], ["Y", 0.39, 0.8812, 0.5243], ["Y", 0.0523, 0.5792, 0.5444], ["Y", 0.1008, 0.0608, 0.8956], ["O", 0.7161, 0.3664, 0.5979], ["O", 0.2508, 0.5496, 0.5439], ["Al", 0.1354, 0.9086, 0.5807], ["O", 0.8575, 0.8726, 0.9899], ["Y", 0.3961, 0.0214, 0.7464], ["O", 0.9442, 0.425, 0.8229], ["O", 0.7319, 0.0524, 0.6819], ["O", 0.9917, 0.0409, 0.6724], ["O", 0.3763, 0.3709, 0.9941], ["Al", 0.511, 0.7962, 0.7852], ["O", 0.2098, 0.9856, 0.6231], ["O", 0.3743, 0.5986, 0.6721], ["O", 0.8761, 0.8668, 0.8049], ["O", 0.2123, 0.4972, 0.7337], ["O", 0.619, 0.7496, 0.7477], ["O", 0.9248, 0.4142, 0.5537], ["O", 0.5271, 0.5561, 0.5888], ["Al", 0.2978, 0.1422, 0.8395], ["O", 0.1094, 0.7497, 0.5888], ["O", 0.2085, 0.9597, 0.5342], ["Al", 0.1312, 0.1099, 0.7507], ["Y", 0.3666, 0.3765, 0.7052], ["O", 0.3574, 0.7206, 0.8753], ["Al", 0.9067, 0.0295, 0.8026], ["O", 0.6165, 0.6271, 0.444], ["Al", 0.5474, 0.7205, 0.5889], ["O", 0.8772, 0.6571, 0.8653], ["Al", 0.7406, 0.67, 0.5215], ["O", 0.4164, 0.4502, 0.8584], ["Al", 0.9839, 0.5376, 0.8607], ["Al", 0.1326, 0.9624, 0.6722], ["O", 0.999, 0.9951, 0.5703], ["Al", 0.6128, 0.4427, 0.5624], ["O", 0.0177, 0.9942, 0.7614], ["Al", 0.9036, 0.8156, 0.8587], ["O", 0.3965, 0.7718, 0.5823], ["O", 0.0182, 0.2183, 0.9534], ["O", 0.2475, 0.2585, 0.4825], ["O", 0.4723, 0.1852, 0.714], ["O", 0.2202, 0.0322, 0.7118], ["Y", 0.8555, 0.0497, 0.62], ["O", 0.2244, 0.9986, 0.9502], ["O", 0.2517, 0.1307, 0.7865], ["Y", 0.3851, 0.8846, 0.9143], ["O", 0.5116, 0.9494, 0.6944], ["Y", 0.8527, 0.9, 0.5316], ["Y", 0.9556, 0.7213, 0.6468], ["Y", 0.2227, 0.4362, 0.8902], ["Al", 0.7873, 0.4697, 0.69], ["Al", 0.8409, 0.4173, 0.5064], ["O", 0.1086, 0.4926, 0.6101], ["O", 0.5926, 0.7201, 0.642], ["O", 0.9449, 0.6886, 0.9525], ["Al", 0.8808, 0.3982, 0.6078], ["O", 0.434, 0.0597, 0.5593], ["O", 0.4811, 0.4207, 0.7666], ["O", 0.6506, 0.5505, 0.6982], ["O", 0.0506, 0.2476, 0.7423], ["Y", 0.646, 0.5514, 0.7689], ["Al", 0.4914, 0.3563, 0.8176], ["O", 0.8145, 0.1384, 0.7763], ["O", 0.5296, 0.6604, 0.8144], ["Al", 0.6984, 0.0057, 0.9031]]}, "definitions": "The barrier for holes is the channel's valence edge less the insulator's, and that for electrons is the insulator's conduction edge less the channel's. By our own rule, the glass's valence edge passes over one filled level for every 20 anions, which in oxides usually puts it 0.2 to 0.7 eV under the highest, and with nitrogen can put it further. Its conduction edge passes over up to as many empty levels that are spread over fewer than ten atoms.", "run_times": ["r²SCAN and HSE06 on the channel's crystal in our DFT code (8 atoms): 26 s on 16 vCPUs (Intel Xeon).", "melt, quench and vibrations of the glass with PET-MAD, 6 runs (110 atoms): 1,494 to 2,301 s each on 4 vCPUs (AMD EPYC).", "r²SCAN relaxation of the glass in our DFT code, 6 runs (110 atoms): 90 to 662 s each on 16 vCPUs (AMD EPYC, Intel Xeon).", "levels of the glass in our DFT code, once with HSE06 and twice with dielectric-dependent PBE0, 6 runs (110 atoms): 173 to 328 s each on 16 vCPUs (AMD EPYC, Intel Xeon).", "melt and quench of the insulator on the channel with PET-MAD, 10 runs (224 atoms): 811 to 1,149 s each on 16 vCPUs (AMD EPYC, Intel Xeon).", "r²SCAN relaxation of the stack in our DFT code, 10 runs (224 atoms): 106 to 423 s each on 16 vCPUs (AMD EPYC, Intel Xeon)."]}